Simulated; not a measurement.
{"formula": "KLiTl2Cl8", "space_group": "I-4", "property": "spin–orbit splittings at the band edges", "method": {"name": "r²SCAN with spin–orbit coupling", "program": "dft", "known_error": "In our tests on 11 semiconductors with no atom heavier than tellurium, r²SCAN's split-off energies were typically 5% under the measured ones (in Carrier and Wei, arXiv:cond-mat/0403409), while its gaps are usually too narrow, and its spin splittings have had only one test against measurement (Sakano et al., arXiv:1205.3005)."}, "notes": ["The bands, and so the gap, were made self-consistent with spin–orbit coupling, with no atom moved.", "The remaining notes are on the crystal's structure and ground state.", "The gap of a halide in r²SCAN+rVV10 is typically 25 to 35% too narrow, by our tests."], "structure": {"cell": {"a": 6.567, "c": 14.932}, "sites": [["K", "2a", 0, 0, 0], ["Li", "2c", 0, 0.5, 0.25], ["Tl", "2b", 0, 0, 0.5], ["Tl", "2d", 0, 0.5, 0.75], ["Cl", "8g", 0.1818, 0.2491, 0.4073], ["Cl", "8g", 0.1958, 0.7707, 0.8278]], "relaxed_in": "r²SCAN+rVV10", "starting_structure": "a calculated one from the Alexandria database"}, "values": {"r²SCAN_gap_without_the_coupling_eV": 2.46, "r²SCAN_gap_with_the_coupling_eV": 2.46, "valence_top_at": "Γ", "conduction_bottom_at": "Γ", "valence_spin_splitting_meV": 0, "valence_spin_splitting_coefficient_α_eV_Å": "under 0.05", "conduction_spin_splitting_meV": 0, "conduction_spin_splitting_coefficient_α_eV_Å": "under 0.05"}, "ground_state": {"method": "r²SCAN+rVV10", "program": "dft", "energy_above_hull_meV_per_atom": 48, "magnetic_order": "none"}, "notes_on_the_results": {"notes": ["Without the coupling, neither edge is a threefold level that lies clear of the other bands, so no split-off energy is given.", "Spins at the valence edge: the band's two branches lie within 1 meV of each other. Near Γ they have no splitting that is linear in k, or one with a coefficient under 0.05 eV Å. The fit gives about 0.010, which is too small to be resolved here.", "Spins at the conduction edge: the band's two branches lie within 1 meV of each other. Near Γ they have no splitting that is linear in k, or one with a coefficient under 0.05 eV Å."]}, "run_times": {"this_property": ["r²SCAN single point, 2 runs (12 atoms): 6 s (32 k-points) and 13 s (128 k-points) on 4 vCPUs (Intel Xeon).", "r²SCAN single point with band energies, 2 runs (12 atoms, 32 k-points): 12 s (bands at 3 k-points) and 22 s (bands at 49 k-points) on 4 vCPUs (Intel Xeon).", "r²SCAN+SOC single point with band energies (12 atoms, 32 k-points, with a search for the band edges over many further k-points): 34 s on 16 vCPUs (Intel Xeon).", "Together these used 13 vCPU-minutes."]}}